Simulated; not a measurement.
{"formula": "Pd4Zn3Al2", "space_group": "C2/m", "property": "plasma frequency and Fermi velocity", "method": {"name": "r²SCAN", "program": "The DFT code and BoltzTraP2 26.3.1", "known_error": "In our tests on 28 metals, its plasma frequencies missed the measured ones by 13% in the median and were mostly too high, most of all in the magnets Fe and FeSn, at 1.7 and 2.6 times the measured."}, "notes": ["BoltzTraP2 interpolated the bands from 3562 irreducible k-points. The sums over the Fermi surface are at 300 K, without spin–orbit coupling. The plasma frequency is Drude's, unscreened. All electrons are taken to have one mean free path λ, which isn't calculated. Correlations that make electrons heavier are left out."], "structure": {"cell": {"a": 7.955, "b": 3.984, "c": 8.122, "beta": 99.72}, "sites": [["Pd", "4i", 0.019, 0, 0.325], ["Pd", "4i", 0.3299, 0, 0.1148], ["Zn", "2a", 0, 0, 0], ["Zn", "4i", 0.3425, 0, 0.4479], ["Al", "4i", 0.3264, 0, 0.7852]], "relaxed_in": "r²SCAN", "starting_structure": "a calculated one from the Alexandria database"}, "values": {"plasma_frequency_eV": 6.65, "rms_fermi_velocity_1e5_m_per_s": 9.46, "resistivity_times_mean_free_path_1e-16_ohm_m2": 11.6, "lowest_plasma_frequency_eV": 5.4, "highest_plasma_frequency_eV": 7.99, "resistivity_times_mean_free_path_along_best_axis_1e-16_ohm_m2": 8.18, "resistivity_times_mean_free_path_along_worst_axis_1e-16_ohm_m2": 15.7}, "ground_state": {"method": "r²SCAN", "program": "dft", "energy_above_hull_meV_per_atom": 38, "magnetic_order": "none"}, "notes_on_the_results": {"notes": ["The plasma frequency is 7.99 eV at 11° from a, 6.29 along b and 5.40 at 11° from the normal to the ab plane, with a root mean square of 6.65. On their own k-mesh, these sums have 0.27 states per eV and atom at the Fermi level.", "The resistivity times λ is 8.18 × 10⁻¹⁶ Ω m² at 14° from a, 13.7 along b and 15.7 at 14° from the normal to the ab plane, with a harmonic mean of 11.6."]}, "run_times": {"this_property": ["r²SCAN single point with band energies, 9 runs (9 atoms, 384 k-points): from 7 s (bands at 164 k-points) to 33 s (bands at 466 k-points) on 16 vCPUs, summing to 3.0 min.", "BoltzTraP2, band interpolation and Boltzmann transport, 3 runs (9 atoms, 6 bands): from 12 s (466 irreducible k-points) to 15 s (1,214 irreducible k-points) on 4 vCPUs (Intel Xeon), summing to 40 s.", "BoltzTraP2, band interpolation and Boltzmann transport (9 atoms, 6 bands, 3,562 irreducible k-points): 34 s on 32 vCPUs (AMD EPYC).", "Together these used 70 vCPU-minutes."]}}